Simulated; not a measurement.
{"formula": "La2Cu3AgSn4", "space_group": "P-4m2", "property": "Mössbauer parameters", "of": {"nucleus": "119Sn"}, "method": {"name": "r²SCAN", "program": "dft", "known_error": "In our tests its isomer shifts missed 27 measured ones by 0.12 mm/s on average, and its splittings were typically a quarter off, and too large for tin(II)."}, "notes": ["The parameters are for atoms at rest. Velocities are for the γ ray of 23.87 keV. The splitting has the sign of eQVzz, for the excited level's tabulated quadrupole moment Q of −132 mb (Stone, IAEA, INDC(NDS)-0833, 2021). A site's number counts its element's sites in the structure's order.", "The isomer shift is against CaSnO₃ or SnO₂, from the density at the nucleus by a straight line that is fitted to the measured shifts of 27 sites. How well it ranks similar crystals hasn't been tested.", "Spin–orbit coupling is left out, which can move the gradients at and beside Sn. In our tests it moved some heavy elements' by next to nothing, and Bi's in Bi₂Se₃ by over half."], "structure": {"cell": {"a": 4.545, "c": 10.755}, "sites": [["La", "2g", 0, 0.5, 0.2472], ["Cu", "1a", 0, 0, 0], ["Cu", "2g", 0, 0.5, 0.6279], ["Ag", "1b", 0.5, 0.5, 0], ["Sn", "1c", 0.5, 0.5, 0.5], ["Sn", "1d", 0, 0, 0.5], ["Sn", "2g", 0, 0.5, 0.8642]], "relaxed_in": "r²SCAN", "starting_structure": "a calculated one from the Alexandria database"}, "values": {"sites": {"Sn1": {"isomer_shift_mm_per_s": 1.96, "quadrupole_splitting_mm_per_s": 1.47, "Vzz_1e21_V_per_m2": -17.7, "asymmetry": 0, "Vzz_axis": "along c"}, "Sn2": {"isomer_shift_mm_per_s": 1.95, "quadrupole_splitting_mm_per_s": 1.49, "Vzz_1e21_V_per_m2": -18.0, "asymmetry": 0, "Vzz_axis": "along c"}, "Sn3": {"isomer_shift_mm_per_s": 1.74, "quadrupole_splitting_mm_per_s": -0.16, "Vzz_1e21_V_per_m2": 1.94, "asymmetry": 0.07, "Vzz_axis": "along c (towards a neighbouring Cu)"}}, "mean_isomer_shift_mm_per_s": 1.85}, "ground_state": {"method": "r²SCAN", "program": "dft", "energy_above_hull_meV_per_atom": 10, "magnetic_order": "none"}, "notes_on_the_results": {"notes": ["By Löwdin's projections, Sn1's valence shell holds 1.47 s and 2.97 p electrons, of which the p orbital along the axis of Vzz holds 1.17 electrons, and the two across it 0.90 each on average; Sn2's valence shell holds 1.47 s and 2.98 p electrons, of which the p orbital along the axis of Vzz holds 1.17 electrons, and the two across it 0.90 each on average; Sn3's valence shell holds 1.45 s and 3.31 p electrons, of which the p orbital along the axis of Vzz holds 1.09 electrons, and the two across it 1.11 each on average. These counts move charge from anions to cations, so they compare only between sites with like neighbours, and to about 0.03 electron. In our tests such counts followed large changes of a gradient, but not always those of about 10%. In a few test crystals an s electron was worth about +3.6 mm/s of shift, and a p electron −0.4."]}, "run_times": {"this_property": ["r²SCAN single point with electric field gradients (10 atoms, 1,800 k-points): 26 s on 16 vCPUs (AMD EPYC).", "r²SCAN single point with electric field gradients (10 atoms, 784 k-points): 63 s on 4 vCPUs (AMD EPYC).", "r²SCAN single point (10 atoms, 384 k-points): 52 s on 4 vCPUs (AMD EPYC).", "Together these used 15 vCPU-minutes."]}}